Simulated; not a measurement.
{"formula": "Nb4AlC3", "space_group": "P6_3/mmc", "property": "relaxed structure and ground state", "method": {"name": "LDA", "program": "dft", "in_general": "The crystal is relaxed with density functional theory in a plane-wave PAW code, using LDA, the local density approximation, with spin. DFT starts from a learned potential's guess (PET-MAD or PET-OMat) where that lies near the starting structure, and from the starting structure too where the guess goes far. A few collinear magnetic orders are tried wherever a moment survives, and the relaxation keeps the starting symmetry unless such an order lowers it. All this is at 0 K, for perfectly ordered crystals, without zero-point energy, spin–orbit coupling, a Hubbard U or long-range dispersion forces.", "caveats": ["Its PAW files were made for PBE, and in tests two programs' LDA formation energies typically differed by 0.01 eV per atom, and by 0.02 in oxides."]}, "values": {"volume_Å3_per_atom": 12.51, "density_g_per_cm3": 7.21, "formation_energy_eV_per_atom": -0.643, "band_gap_eV": 0.0, "magnetic_order": "none"}, "structure": {"cell": {"a": 3.106, "c": 23.965}, "sites": [["Nb", "4e", 0, 0, 0.1571], ["Nb", "4f", "1/3", "2/3", 0.0551], ["Al", "2c", "1/3", "2/3", 0.25], ["C", "2a", 0, 0, 0], ["C", "4f", "1/3", "2/3", 0.6085]], "relaxed_in": "LDA", "starting_structure": "a calculated one from the Materials Project", "before_relaxation": {"space_group": "P6_3/mmc", "cell": {"a": 3.16, "c": 24.365}, "sites": [["Nb", "4e", 0, 0, 0.1572], ["Nb", "4f", "1/3", "2/3", 0.0552], ["Al", "2c", "1/3", "2/3", 0.25], ["C", "2a", 0, 0, 0], ["C", "4f", "1/3", "2/3", 0.6087]]}}, "notes_on_the_results": {"notes": ["Relaxed Nb₄AlC₃: space group P6_3/mmc, 16 atoms in the primitive cell, 12.51 Å³ per atom, 7.21 g/cm³", "Neighbours: Nb1 has 3 C at 2.14 Å, 3 Al at 2.86 Å and 9 Nb (3 at 3.03 and 6 at 3.11 Å). Nb2 has 6 C (3 at 2.20 and 3 at 2.23 Å) and 12 Nb (3 at 3.03, 6 at 3.11 and 3 at 3.19 Å) [NbC₆ octahedron]. Al has 6 Nb at 2.86 Å and 6 Al at 3.11 Å [anticuboctahedron]. C1 has 6 Nb at 2.23 Å. C2 has 6 Nb (3 at 2.14 and 3 at 2.20 Å).", "Formation energy: −0.643 eV per atom, from bcc Nb (space group Im-3m), fcc Al (space group Fm-3m) and graphite (space group P6_3/mmc).", "Magnetism: no moments. No lower state came from starting with parallel spins.", "Band gap (LDA): none, so it is a metal. Its electrons could fill whole bands, but these overlap the next by at least 1.56 eV. The density of states at the Fermi level, averaged over about 0.1 eV, is 0.26 per eV per atom."]}, "run_times": {"this_calculation": ["LDA single point, 5 runs (16 atoms): from 5 s (64 k-points, spin-polarised) to 11 s (768 k-points) on 4 vCPUs (AMD EPYC), summing to 42 s.", "LDA relaxation (16 atoms, 288 k-points, 6 steps): 5 s on 16 vCPUs (AMD EPYC).", "LDA single point with band energies (16 atoms, 338 k-points, bands at 116 k-points): 14 s on 16 vCPUs (AMD EPYC).", "Together these used 7.9 vCPU-minutes."]}}